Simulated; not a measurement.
{"material": "amorphous Si₇₈H₁₂O₁₀ at 2.380 g/cm³", "nominal_atomic_percent": {"H": 12.0, "O": 10.0, "Si": 78.0}, "how_its_cells_were_made": "Learned potentials (NEPs) cooled 6 melts of about 110 atoms (starting temperature 2400 to 2700 K) at 5.4 to 340 K/ps, at the stated density. Of several coolings of each, the amorphous one of lowest energy was annealed by the learned potential PET-MAD. The amorphous ones were 5 from NEP89 and 1 from the NEP fitted to PBEsol. VASP, in r²SCAN+rVV10 without spin, then relaxed each glass's atoms at 0 K. Springs hindered gas molecules from forming while it was hot, and O from bonding to C or H. The density is an input. So fast a quench leaves far more dangling bonds than a real film has, and the composition may really crystallise or unmix.", "cell": "Number 4 of 6. One cell's values scatter about the glass's.", "atoms_in_the_cell": {"H": 12, "O": 11, "Si": 83}, "structure": {"method": "A learned potential's quench, last relaxed in r²SCAN+rVV10 by our DFT code.", "cubic_cell_side_angstrom": 12.068, "positions_angstrom": {"H": [[10.4, 4.37, 7.27], [4.01, 4.8, 7.89], [6.76, 4.87, 11.28], [5.27, 2.63, 6.99], [11.13, 8.51, 7.8], [10.6, 11.85, 3.21], [4.97, 4.36, 3.94], [1.14, 4.52, 1.14], [7.27, 7.05, 2.65], [10.1, 7.52, 2.43], [2.39, 2.6, 3.95], [11.95, 5.91, 8.29]], "O": [[8.17, 4.82, 2.97], [2.47, 4.97, 3.22], [9.33, 7.87, 5.15], [9.32, 6.51, 7.56], [9.84, 3.68, 4.57], [11.16, 5.26, 2.89], [8.21, 5.52, 5.5], [0.45, 3.99, 4.72], [2.82, 4.28, 5.78], [7.09, 3.3, 4.78], [10.88, 5.89, 5.48]], "Si": [[1.55, 9.28, 10.69], [8.32, 4.29, 4.47], [3.94, 7.2, 5.21], [6.36, 0.41, 0.95], [1.0, 9.2, 4.67], [4.65, 4.63, 10.31], [1.73, 10.79, 8.91], [10.9, 11.77, 11.32], [2.96, 0.68, 11.51], [4.33, 2.43, 10.81], [0.05, 1.8, 7.15], [4.58, 7.04, 1.13], [7.58, 0.41, 11.05], [1.12, 0.34, 2.94], [3.28, 6.13, 11.41], [4.66, 3.89, 0.67], [4.36, 11.33, 0.71], [10.04, 2.31, 1.57], [8.41, 0.83, 4.98], [11.27, 6.67, 2.05], [6.33, 5.18, 8.53], [1.94, 9.37, 0.92], [7.92, 5.4, 0.01], [6.69, 9.95, 3.96], [10.26, 2.99, 7.77], [10.21, 11.2, 9.22], [1.83, 2.57, 8.48], [6.92, 8.75, 7.2], [2.86, 2.37, 1.2], [10.36, 8.93, 9.01], [7.66, 11.04, 2.18], [8.1, 8.57, 9.19], [4.53, 1.15, 4.57], [5.42, 6.96, 7.17], [2.04, 3.94, 4.41], [4.94, 9.97, 10.5], [8.28, 3.84, 1.63], [9.44, 6.48, 5.96], [8.49, 11.8, 7.86], [2.84, 0.52, 5.99], [0.71, 1.04, 11.56], [11.96, 11.63, 7.87], [7.04, 7.24, 1.19], [4.09, 9.27, 1.72], [1.27, 4.95, 11.79], [8.4, 1.91, 7.03], [0.66, 3.09, 10.43], [5.05, 11.82, 9.01], [7.3, 10.09, 10.76], [6.34, 11.0, 7.33], [6.18, 1.63, 9.72], [8.28, 9.11, 5.4], [4.49, 9.21, 4.03], [11.12, 4.7, 4.4], [1.85, 7.68, 6.27], [2.85, 9.45, 7.38], [3.22, 6.44, 3.1], [6.48, 2.94, 7.81], [5.68, 3.05, 3.91], [9.71, 5.34, 10.64], [0.65, 0.72, 5.18], [11.47, 6.35, 11.79], [9.33, 0.51, 2.89], [3.47, 0.54, 2.56], [10.52, 9.84, 0.58], [8.43, 6.29, 8.96], [11.71, 10.78, 5.73], [2.64, 4.43, 7.42], [10.39, 3.18, 10.08], [6.29, 2.59, 1.71], [8.17, 9.34, 0.7], [0.4, 2.03, 1.55], [2.49, 7.42, 9.71], [6.33, 11.89, 5.17], [2.99, 10.42, 5.27], [9.54, 1.54, 11.51], [1.31, 6.24, 8.02], [11.47, 8.52, 10.99], [0.25, 10.32, 2.16], [3.01, 0.56, 8.35], [4.36, 8.36, 8.75], [9.44, 11.03, 5.85], [1.22, 7.83, 2.58]]}}, "density": {"method": "It's an input.", "g_per_cm3": 2.38}, "pressure": {"method": "The static pressure at that density, in r²SCAN+rVV10 by our DFT code.", "known_error": "It was within 1.5 GPa of VASP's in 19 films. It depends on the quench, and isn't a prediction of a deposited film's stress.", "gpa": 3.8}, "thermal_conductivity": {"method": "Calculated by the harmonic theory of Allen and Feldman, in r²SCAN+rVV10 without spin, by our plane-wave PAW DFT code. That relaxed the cell's atoms again at its volume, to 0.003 eV/Å, and found its force constants by perturbation theory, at 500 eV and the k-point (¼, ¼, ¼). They were interpolated to 4×4×4 wavevectors. The long-ranged forces of the Born charges are left out in this cell, where the filled and empty levels at that k-point, which may be a defect's, lie within 0.5 eV, and the levels there are smeared by 0.05 eV. A mode's diffusivity sums its couplings to the others by the heat flux, and we gave that sum's delta function a Gaussian's standard deviation of 1.2 meV, which is four spacings of the lower half of the modes. The modes have Bose–Einstein statistics, and the structure is frozen at every temperature. Anharmonicity, the long free paths of sound waves, any electrons' heat and a film's interfaces are left out.", "known_error": "It failed its check, and can read far too low. For 17 films of silicon nitride, silicon and carbon at room temperature, it gave a median 0.7 of the measured value, and 0.4 to 1.0 for eight in ten. It told them apart no better than one constant does. Hydrogenated silicon came out at a third of the measured value, and a bulk diamond-like carbon at under a tenth. Three carbon films read 0.8 to 1.5 at room temperature, and 0.4 to 0.9 at 100 K.", "at_300_k_w_per_m_k": 0.579, "along_x_y_and_z_at_300_k_w_per_m_k": [0.593, 0.555, 0.589], "by_temperature_w_per_m_k": {"100 K": 0.356, "150 K": 0.459, "200 K": 0.52, "250 K": 0.556, "300 K": 0.579, "400 K": 0.605, "500 K": 0.618, "600 K": 0.626}}, "run_times": ["r²SCAN+rVV10 relaxation, perturbation theory and Allen–Feldman sums in our DFT code (106 atoms): 753 s on 16 vCPUs (AMD EPYC)."]}